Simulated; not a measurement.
{"material": "amorphous Be₂La₂O₅ on GaN", "family": "amorphous insulators on GaN and silicon carbide", "design": {"channel": "GaN", "host": "Be", "guest": "La", "share": 0.5, "nitrogen": 0}, "what": "one periodic stack of amorphous Be₂La₂O₅ and GaN(0001), with two interfaces", "formula": "Be26Ga120La26H18N120O74", "method": "Quenched from the melt with the learned potential PET-MAD, and partly relaxed in r²SCAN with the channel's inner planes held. The barriers use this stack's line-up, HSE06 edges for the channel, and dielectric-dependent PBE0 edges for the vibrating glass. The channel is two mirrored halves, whose backs are capped with hydrogen and face each other across a gap.", "check_against_measurements": {"summary": "Barriers for holes were compared with 18 photoemission values from three groups, mostly of simple oxides on GaN. A change of insulator within one group's values was 0.63 eV off, against 1.03 eV for predicting no change, but among the metal oxides alone it was hardly better than predicting no change. Barriers for electrons failed the same check (1.6 eV off, no better than no change), and oxynitrides, the interface's own dipole and the other properties are unchecked.", "properties": {"barrier for holes": {"bar": "missed, with an error in a change of 0.63 eV, where 0.5 was allowed and predicting no change gives 1.03", "least_change_taken_as_resolved": "0.65 eV"}}, "failed": {"barrier for electrons": "an error in a change of 1.63 eV, against a bar of 0.50 and 1.60 for predicting no change"}}, "known_limit": "Against 12 measured cases on GaN and SiC, ten of this method's conduction edges were within about 0.8 eV, as often high as low. MgO's was about 3 eV too low, and that of an oxide of Al and Ti 1.5 eV too high. So a change in the barrier for electrons between insulators was no better than predicting none.", "caveats": ["By our own rule, a cell is partly crystallised if its cations' strongest Bragg peak is over half a perfect crystal's. Glassy ones have 0.15 to 0.4 of it, and some lie between.", "The hybrid's gaps of these glasses can miss those of real films by about 2 eV either way. Silica's is 9.9 eV against a measured 8.9 (Afanas'ev and Stesmans, 2000), and MgO's barriers on GaN are 2.3 eV for holes and 0.1 for electrons, against a measured 1.2 and 2.8 (Supardan and colleagues, 2019)."], "against_photoemission": "This very pair wasn't compared. In the check's La₂O₃ on GaN, the barrier for holes is 0.97 eV below one group's measured value. This design may miss by another amount.", "quench_ps": 13.8, "partly_crystallised": false, "strongest_bragg_peak_of_the_cations": 0.165, "barriers_ev": {"electrons": 1.98, "holes": 0.764}, "r2scan_gap_at_one_k_point_ev": 2.302, "largest_force_left_ev_angstrom": 0.062, "structure_from_learned_potential": {"lattice_angstrom": [[9.567, 5.524, 0.0], [-9.567, 5.524, 0.0], [0.0, 0.0, 46.18]], "sites_fractional": [["Ga", 0.9887, 0.4957, 0.6063], ["Ga", 0.161, 0.8346, 0.6102], ["Ga", 0.0029, 0.003, 0.6085], ["Ga", 0.1646, 0.3304, 0.6092], ["Ga", 0.3286, 0.6659, 0.5995], ["Ga", 0.3373, 0.169, 0.6079], ["Ga", 0.501, 0.5005, 0.6028], ["Ga", 0.6674, 0.8305, 0.6065], ["Ga", 0.4977, 0.9958, 0.6084], ["Ga", 0.6634, 0.336, 0.6077], ["Ga", 0.8304, 0.6659, 0.6046], ["Ga", 0.8249, 0.1593, 0.61], ["N", 0.1604, 0.666, 0.5946], ["N", 0.3299, 0.9959, 0.5954], ["N", 0.1699, 0.1687, 0.594], ["N", 0.3277, 0.4982, 0.593], ["N", 0.4985, 0.831, 0.5927], ["N", 0.4993, 0.332, 0.5918], ["N", 0.6659, 0.6684, 0.5913], ["N", 0.8337, 0.9998, 0.594], ["N", 0.6624, 0.1666, 0.5947], ["N", 0.828, 0.4971, 0.5919], ["N", 0.0003, 0.8346, 0.5936], ["N", 0.9945, 0.3293, 0.5956], ["Ga", 0.1637, 0.6672, 0.5507], ["Ga", 0.3327, 0.9994, 0.5522], ["Ga", 0.1673, 0.1667, 0.5518], ["Ga", 0.3319, 0.4977, 0.5501], ["Ga", 0.5019, 0.8351, 0.5502], ["Ga", 0.5002, 0.3319, 0.5504], ["Ga", 0.6672, 0.6677, 0.5499], ["Ga", 0.8343, 0.0008, 0.5517], ["Ga", 0.6668, 0.1673, 0.5521], ["Ga", 0.8317, 0.4989, 0.5504], ["Ga", 0.0008, 0.8344, 0.5515], ["Ga", 0.9989, 0.3318, 0.5522], ["N", 0.0, 0.5, 0.5375], ["N", 0.1667, 0.8333, 0.5375], ["N", 0.0, 0.0, 0.5375], ["N", 0.1667, 0.3333, 0.5375], ["N", 0.3333, 0.6667, 0.5375], ["N", 0.3333, 0.1667, 0.5375], ["N", 0.5, 0.5, 0.5375], ["N", 0.6667, 0.8333, 0.5375], ["N", 0.5, 0.0, 0.5375], ["N", 0.6667, 0.3333, 0.5375], ["N", 0.8333, 0.6667, 0.5375], ["N", 0.8333, 0.1667, 0.5375], ["Ga", 0.0, 0.5, 0.4951], ["Ga", 0.1667, 0.8333, 0.4951], ["Ga", 0.0, 0.0, 0.4951], ["Ga", 0.1667, 0.3333, 0.4951], ["Ga", 0.3333, 0.6667, 0.4951], ["Ga", 0.3333, 0.1667, 0.4951], ["Ga", 0.5, 0.5, 0.4951], ["Ga", 0.6667, 0.8333, 0.4951], ["Ga", 0.5, 0.0, 0.4951], ["Ga", 0.6667, 0.3333, 0.4951], ["Ga", 0.8333, 0.6667, 0.4951], ["Ga", 0.8333, 0.1667, 0.4951], ["N", 0.1667, 0.6667, 0.4812], ["N", 0.3333, 1.0, 0.4812], ["N", 0.1667, 0.1667, 0.4812], ["N", 0.3333, 0.5, 0.4812], ["N", 0.5, 0.8333, 0.4812], ["N", 0.5, 0.3333, 0.4812], ["N", 0.6667, 0.6667, 0.4812], ["N", 0.8333, 1.0, 0.4812], ["N", 0.6667, 0.1667, 0.4812], ["N", 0.8333, 0.5, 0.4812], ["N", 0.0, 0.8333, 0.4812], ["N", 1.0, 0.3333, 0.4812], ["Ga", 0.1667, 0.6667, 0.4388], ["Ga", 0.3333, 1.0, 0.4388], ["Ga", 0.1667, 0.1667, 0.4388], ["Ga", 0.3333, 0.5, 0.4388], ["Ga", 0.5, 0.8333, 0.4388], ["Ga", 0.5, 0.3333, 0.4388], ["Ga", 0.6667, 0.6667, 0.4388], ["Ga", 0.8333, 1.0, 0.4388], ["Ga", 0.6667, 0.1667, 0.4388], ["Ga", 0.8333, 0.5, 0.4388], ["Ga", 0.0, 0.8333, 0.4388], ["Ga", 1.0, 0.3333, 0.4388], ["N", 0.0, 0.5, 0.425], ["N", 0.1667, 0.8333, 0.425], ["N", 0.0, 0.0, 0.425], ["N", 0.1667, 0.3333, 0.425], ["N", 0.3333, 0.6667, 0.425], ["N", 0.3333, 0.1667, 0.425], ["N", 0.5, 0.5, 0.425], ["N", 0.6667, 0.8333, 0.425], ["N", 0.5, 0.0, 0.425], ["N", 0.6667, 0.3333, 0.425], ["N", 0.8333, 0.6667, 0.425], ["N", 0.8333, 0.1667, 0.425], ["Ga", 0.0, 0.5, 0.3826], ["Ga", 0.1667, 0.8333, 0.3826], ["Ga", 0.0, 0.0, 0.3826], ["Ga", 0.1667, 0.3333, 0.3826], ["Ga", 0.3333, 0.6667, 0.3826], ["Ga", 0.3333, 0.1667, 0.3826], ["Ga", 0.5, 0.5, 0.3826], ["Ga", 0.6667, 0.8333, 0.3826], ["Ga", 0.5, 0.0, 0.3826], ["Ga", 0.6667, 0.3333, 0.3826], ["Ga", 0.8333, 0.6667, 0.3826], ["Ga", 0.8333, 0.1667, 0.3826], ["N", 0.1667, 0.6667, 0.3687], ["N", 0.3333, 1.0, 0.3687], ["N", 0.1667, 0.1667, 0.3687], ["N", 0.3333, 0.5, 0.3687], ["N", 0.5, 0.8333, 0.3687], ["N", 0.5, 0.3333, 0.3687], ["N", 0.6667, 0.6667, 0.3687], ["N", 0.8333, 1.0, 0.3687], ["N", 0.6667, 0.1667, 0.3687], ["N", 0.8333, 0.5, 0.3687], ["N", 0.0, 0.8333, 0.3687], ["N", 1.0, 0.3333, 0.3687], ["H", 0.3333, 1.0, 0.3467], ["H", 0.1667, 0.1667, 0.3467], ["H", 0.3333, 0.5, 0.3467], ["H", 0.5, 0.8333, 0.3467], ["H", 0.6667, 0.6667, 0.3467], ["H", 0.6667, 0.1667, 0.3467], ["H", 0.8333, 0.5, 0.3467], ["H", 0.0, 0.8333, 0.3467], ["H", 1.0, 0.3333, 0.3467], ["Ga", 0.0029, 0.5007, 0.9983], ["Ga", 0.1734, 0.8387, 0.003], ["Ga", 0.9985, 0.9936, 0.0], ["Ga", 0.1696, 0.3266, 0.9984], ["Ga", 0.3379, 0.6689, 0.9991], ["Ga", 0.3408, 0.1679, 0.002], ["Ga", 0.5093, 0.5014, 0.9973], ["Ga", 0.6673, 0.8398, 0.9985], ["Ga", 0.5021, 0.9993, 0.0008], ["Ga", 0.6747, 0.3371, 0.0024], ["Ga", 0.843, 0.6683, 0.0037], ["Ga", 0.8385, 0.1703, 0.0008], ["N", 0.1693, 0.6663, 0.0127], ["N", 0.3399, 0.0022, 0.016], ["N", 0.1679, 0.1609, 0.0136], ["N", 0.3386, 0.4993, 0.0115], ["N", 0.5022, 0.8331, 0.0145], ["N", 0.5065, 0.3378, 0.0141], ["N", 0.6725, 0.6723, 0.012], ["N", 0.8354, 0.0013, 0.0133], ["N", 0.6685, 0.166, 0.0142], ["N", 0.8409, 0.5014, 0.0159], ["N", 0.0055, 0.8354, 0.0162], ["N", 0.0084, 0.3373, 0.0132], ["Ga", 0.1667, 0.6657, 0.0558], ["Ga", 0.3345, 0.0004, 0.0573], ["Ga", 0.1664, 0.1658, 0.056], ["Ga", 0.3341, 0.4997, 0.055], ["Ga", 0.5003, 0.8332, 0.0563], ["Ga", 0.5009, 0.3347, 0.0564], ["Ga", 0.6665, 0.6675, 0.0556], ["Ga", 0.8334, 0.9998, 0.056], ["Ga", 0.6665, 0.1661, 0.0565], ["Ga", 0.8349, 0.5, 0.0573], ["Ga", 0.001, 0.8344, 0.0575], ["Ga", 0.0017, 0.3346, 0.0557], ["N", 0.0, 0.5, 0.0701], ["N", 0.1667, 0.8333, 0.0701], ["N", 0.0, 0.0, 0.0701], ["N", 0.1667, 0.3333, 0.0701], ["N", 0.3333, 0.6667, 0.0701], ["N", 0.3333, 0.1667, 0.0701], ["N", 0.5, 0.5, 0.0701], ["N", 0.6667, 0.8333, 0.0701], ["N", 0.5, 0.0, 0.0701], ["N", 0.6667, 0.3333, 0.0701], ["N", 0.8333, 0.6667, 0.0701], ["N", 0.8333, 0.1667, 0.0701], ["Ga", 0.0, 0.5, 0.1125], ["Ga", 0.1667, 0.8333, 0.1125], ["Ga", 0.0, 0.0, 0.1125], ["Ga", 0.1667, 0.3333, 0.1125], ["Ga", 0.3333, 0.6667, 0.1125], ["Ga", 0.3333, 0.1667, 0.1125], ["Ga", 0.5, 0.5, 0.1125], ["Ga", 0.6667, 0.8333, 0.1125], ["Ga", 0.5, 0.0, 0.1125], ["Ga", 0.6667, 0.3333, 0.1125], ["Ga", 0.8333, 0.6667, 0.1125], ["Ga", 0.8333, 0.1667, 0.1125], ["N", 0.1667, 0.6667, 0.1263], ["N", 0.3333, 1.0, 0.1263], ["N", 0.1667, 0.1667, 0.1263], ["N", 0.3333, 0.5, 0.1263], ["N", 0.5, 0.8333, 0.1263], ["N", 0.5, 0.3333, 0.1263], ["N", 0.6667, 0.6667, 0.1263], ["N", 0.8333, 1.0, 0.1263], ["N", 0.6667, 0.1667, 0.1263], ["N", 0.8333, 0.5, 0.1263], ["N", 0.0, 0.8333, 0.1263], ["N", 1.0, 0.3333, 0.1263], ["Ga", 0.1667, 0.6667, 0.1687], ["Ga", 0.3333, 1.0, 0.1687], ["Ga", 0.1667, 0.1667, 0.1687], ["Ga", 0.3333, 0.5, 0.1687], ["Ga", 0.5, 0.8333, 0.1687], ["Ga", 0.5, 0.3333, 0.1687], ["Ga", 0.6667, 0.6667, 0.1687], ["Ga", 0.8333, 1.0, 0.1687], ["Ga", 0.6667, 0.1667, 0.1687], ["Ga", 0.8333, 0.5, 0.1687], ["Ga", 0.0, 0.8333, 0.1687], ["Ga", 1.0, 0.3333, 0.1687], ["N", 0.0, 0.5, 0.1826], ["N", 0.1667, 0.8333, 0.1826], ["N", 0.0, 0.0, 0.1826], ["N", 0.1667, 0.3333, 0.1826], ["N", 0.3333, 0.6667, 0.1826], ["N", 0.3333, 0.1667, 0.1826], ["N", 0.5, 0.5, 0.1826], ["N", 0.6667, 0.8333, 0.1826], ["N", 0.5, 0.0, 0.1826], ["N", 0.6667, 0.3333, 0.1826], ["N", 0.8333, 0.6667, 0.1826], ["N", 0.8333, 0.1667, 0.1826], ["Ga", 0.0, 0.5, 0.225], ["Ga", 0.1667, 0.8333, 0.225], ["Ga", 0.0, 0.0, 0.225], ["Ga", 0.1667, 0.3333, 0.225], ["Ga", 0.3333, 0.6667, 0.225], ["Ga", 0.3333, 0.1667, 0.225], ["Ga", 0.5, 0.5, 0.225], ["Ga", 0.6667, 0.8333, 0.225], ["Ga", 0.5, 0.0, 0.225], ["Ga", 0.6667, 0.3333, 0.225], ["Ga", 0.8333, 0.6667, 0.225], ["Ga", 0.8333, 0.1667, 0.225], ["N", 0.1667, 0.6667, 0.2388], ["N", 0.3333, 1.0, 0.2388], ["N", 0.1667, 0.1667, 0.2388], ["N", 0.3333, 0.5, 0.2388], ["N", 0.5, 0.8333, 0.2388], ["N", 0.5, 0.3333, 0.2388], ["N", 0.6667, 0.6667, 0.2388], ["N", 0.8333, 1.0, 0.2388], ["N", 0.6667, 0.1667, 0.2388], ["N", 0.8333, 0.5, 0.2388], ["N", 0.0, 0.8333, 0.2388], ["N", 1.0, 0.3333, 0.2388], ["H", 0.3333, 1.0, 0.2609], ["H", 0.1667, 0.1667, 0.2609], ["H", 0.3333, 0.5, 0.2609], ["H", 0.5, 0.8333, 0.2609], ["H", 0.6667, 0.6667, 0.2609], ["H", 0.6667, 0.1667, 0.2609], ["H", 0.8333, 0.5, 0.2609], ["H", 0.0, 0.8333, 0.2609], ["H", 1.0, 0.3333, 0.2609], ["O", 0.8178, 0.652, 0.6434], ["O", 0.6069, 0.8322, 0.8053], ["O", 0.4604, 0.9125, 0.8303], ["O", 0.7913, 0.5257, 0.9165], ["O", 0.252, 0.0109, 0.7908], ["La", 0.7363, 0.2691, 0.8368], ["La", 0.2721, 0.2533, 0.7776], ["Be", 0.848, 0.5265, 0.9503], ["O", 0.4199, 0.8585, 0.7746], ["O", 0.6928, 0.6439, 0.7618], ["O", 0.5982, 0.8171, 0.8609], ["O", 0.7933, 0.2934, 0.9167], ["Be", 0.7944, 0.0983, 0.6983], ["La", 0.1298, 0.5137, 0.8574], ["O", 0.2317, 0.45, 0.7855], ["O", 0.0291, 0.8141, 0.9177], ["O", 0.2081, 0.3541, 0.8431], ["Be", 0.2267, 0.6567, 0.7015], ["O", 0.9398, 0.1148, 0.7005], ["O", 0.1471, 0.7996, 0.6507], ["O", 0.8185, 0.5515, 0.6924], ["O", 0.6518, 0.959, 0.6931], ["La", 0.6107, 0.4652, 0.7247], ["O", 0.3538, 0.6898, 0.959], ["La", 0.8691, 0.8209, 0.6765], ["O", 0.3625, 0.3105, 0.905], ["O", 0.9326, 0.2168, 0.7563], ["O", 0.4704, 0.9708, 0.9609], ["La", 0.0762, 0.4872, 0.7608], ["O", 0.0246, 0.5382, 0.8116], ["Be", 0.4984, 0.3659, 0.6558], ["Be", 0.4981, 0.7806, 0.832], ["Be", 0.7546, 0.7728, 0.7407], ["O", 0.014, 0.1476, 0.9014], ["Be", 0.9153, 0.5439, 0.7152], ["O", 0.5359, 0.504, 0.957], ["O", 0.4564, 0.3718, 0.6882], ["Be", 0.6488, 0.8536, 0.7151], ["La", 0.3304, 0.4825, 0.931], ["O", 0.3278, 0.6124, 0.7204], ["La", 0.0542, 0.1233, 0.8542], ["O", 0.5481, 0.249, 0.8645], ["Be", 0.6566, 0.9674, 0.657], ["La", 0.7108, 0.2316, 0.7552], ["Be", 0.3048, 0.4707, 0.817], ["O", 0.4959, 0.494, 0.6417], ["Be", 0.1889, 0.8605, 0.6827], ["O", 0.2283, 0.61, 0.6657], ["O", 0.6714, 0.0941, 0.7949], ["La", 0.4797, 0.6599, 0.772], ["Be", 0.0249, 0.1919, 0.7302], ["O", 0.3568, 0.6325, 0.828], ["La", 0.2001, 0.1819, 0.6805], ["O", 0.1177, 0.112, 0.7384], ["Be", 0.833, 0.4269, 0.9], ["La", 0.4899, 0.4282, 0.857], ["O", 0.4764, 0.8369, 0.9118], ["Be", 0.8098, 0.5204, 0.6586], ["O", 0.6443, 0.8547, 0.9577], ["O", 0.8453, 0.4813, 0.7452], ["O", 0.6884, 0.8736, 0.7467], ["O", 0.9071, 0.8393, 0.731], ["Be", 0.3501, 0.0064, 0.952], ["La", 0.5451, 0.2955, 0.9273], ["O", 0.026, 0.0047, 0.6475], ["O", 0.1805, 0.8739, 0.9633], ["La", 0.2004, 0.7313, 0.9235], ["Be", 0.1097, 0.967, 0.8047], ["O", 0.8858, 0.6737, 0.9643], ["Be", 0.118, 0.6463, 0.6552], ["O", 0.644, 0.7124, 0.7055], ["O", 0.3701, 0.1558, 0.9629], ["O", 0.0668, 0.0806, 0.8042], ["O", 0.776, 0.229, 0.7036], ["La", 0.3041, 0.932, 0.7452], ["Be", 0.5399, 0.9388, 0.7991], ["O", 0.1915, 0.539, 0.9042], ["O", 0.3834, 0.1971, 0.6469], ["La", 0.1639, 0.1056, 0.9303], ["O", 0.7122, 0.3757, 0.7974], ["Be", 0.5198, 0.7578, 0.8911], ["O", 0.1313, 0.9449, 0.6992], ["O", 0.0261, 0.8327, 0.8231], ["O", 0.4008, 0.4368, 0.7432], ["O", 0.504, 0.1719, 0.7294], ["O", 0.1148, 0.722, 0.7664], ["La", 0.7932, 0.077, 0.9191], ["Be", 0.0186, 0.8247, 0.952], ["La", 0.0022, 0.3556, 0.6775], ["O", 0.5142, 0.9707, 0.6472], ["O", 0.7199, 0.3694, 0.9634], ["O", 0.0589, 0.557, 0.7097], ["O", 0.6631, 0.369, 0.6484], ["Be", 0.2932, 0.4591, 0.7264], ["O", 0.6582, 0.8284, 0.6464], ["Be", 0.6824, 0.7328, 0.8702], ["O", 0.1632, 0.3264, 0.6488], ["La", 0.2246, 0.7846, 0.8121], ["La", 0.4364, 0.9953, 0.8754], ["O", 0.8941, 0.4664, 0.8695], ["La", 0.7316, 0.7158, 0.9338], ["La", 0.5632, 0.152, 0.6791], ["O", 0.6762, 0.0763, 0.8749], ["O", 0.1924, 0.7609, 0.8687], ["O", 0.7074, 0.6258, 0.8521], ["Be", 0.0481, 0.964, 0.7261], ["O", 0.4309, 0.4377, 0.8101], ["O", 0.3407, 0.0208, 0.9176], ["La", 0.8333, 0.0095, 0.7868], ["O", 0.1476, 0.3453, 0.7175], ["O", 0.9682, 0.5182, 0.6463], ["Be", 0.491, 0.8401, 0.9482], ["O", 0.9727, 0.943, 0.9606], ["La", 0.938, 0.7162, 0.8718], ["Be", 0.7049, 0.9812, 0.8554], ["La", 0.8616, 0.6106, 0.7892], ["O", 0.842, 0.0671, 0.8382], ["O", 0.8416, 0.1958, 0.9618], ["O", 0.2793, 0.8213, 0.701], ["O", 0.5389, 0.63, 0.8963], ["O", 0.7895, 0.1301, 0.6494], ["O", 0.1822, 0.2949, 0.9595], ["Be", 0.8416, 0.3286, 0.95], ["O", 0.975, 0.4924, 0.9572], ["La", 0.4533, 0.629, 0.6719], ["O", 0.8114, 0.8351, 0.8895]]}, "structure_after_r2scan": {"lattice_angstrom": [[9.567, 5.524, 0.0], [-9.567, 5.524, 0.0], [0.0, 0.0, 46.18]], "sites_fractional": [["Ga", 0.9874, 0.496, 0.6061], ["Ga", 0.1597, 0.8354, 0.6099], ["Ga", 0.0027, 0.0041, 0.6086], ["Ga", 0.1628, 0.3297, 0.6094], ["Ga", 0.3261, 0.6653, 0.6004], ["Ga", 0.3356, 0.1684, 0.6073], ["Ga", 0.4992, 0.4998, 0.6067], ["Ga", 0.6691, 0.8331, 0.6062], ["Ga", 0.4975, 0.9963, 0.6089], ["Ga", 0.663, 0.336, 0.6078], ["Ga", 0.8295, 0.6663, 0.6046], ["Ga", 0.8251, 0.1609, 0.6096], ["N", 0.159, 0.6665, 0.5942], ["N", 0.3297, 0.9955, 0.5951], ["N", 0.1688, 0.1692, 0.5936], ["N", 0.3281, 0.4983, 0.5939], ["N", 0.4973, 0.8305, 0.593], ["N", 0.4991, 0.3352, 0.5924], ["N", 0.6619, 0.666, 0.5921], ["N", 0.8345, 0.0016, 0.5935], ["N", 0.6614, 0.1667, 0.5944], ["N", 0.827, 0.4978, 0.5916], ["N", 0.999, 0.8352, 0.5933], ["N", 0.9945, 0.3307, 0.5952], ["Ga", 0.1638, 0.6672, 0.5509], ["Ga", 0.3329, 0.9993, 0.5523], ["Ga", 0.167, 0.1668, 0.5518], ["Ga", 0.3326, 0.4977, 0.551], ["Ga", 0.5015, 0.8349, 0.5506], ["Ga", 0.5004, 0.3333, 0.551], ["Ga", 0.6659, 0.6665, 0.5507], ["Ga", 0.8347, 0.0011, 0.5516], ["Ga", 0.6664, 0.1673, 0.5521], ["Ga", 0.8316, 0.499, 0.5504], ["Ga", 0.0005, 0.8345, 0.5515], ["Ga", 0.9989, 0.3319, 0.5523], ["N", 0.0, 0.5, 0.5375], ["N", 0.1667, 0.8333, 0.5375], ["N", 0.0, 0.0, 0.5375], ["N", 0.1667, 0.3333, 0.5375], ["N", 0.3333, 0.6667, 0.5375], ["N", 0.3333, 0.1667, 0.5375], ["N", 0.5, 0.5, 0.5375], ["N", 0.6667, 0.8333, 0.5375], ["N", 0.5, 0.0, 0.5375], ["N", 0.6667, 0.3333, 0.5375], ["N", 0.8333, 0.6667, 0.5375], ["N", 0.8333, 0.1667, 0.5375], ["Ga", 0.0, 0.5, 0.4951], ["Ga", 0.1667, 0.8333, 0.4951], ["Ga", 0.0, 0.0, 0.4951], ["Ga", 0.1667, 0.3333, 0.4951], ["Ga", 0.3333, 0.6667, 0.4951], ["Ga", 0.3333, 0.1667, 0.4951], ["Ga", 0.5, 0.5, 0.4951], ["Ga", 0.6667, 0.8333, 0.4951], ["Ga", 0.5, 0.0, 0.4951], ["Ga", 0.6667, 0.3333, 0.4951], ["Ga", 0.8333, 0.6667, 0.4951], ["Ga", 0.8333, 0.1667, 0.4951], ["N", 0.1667, 0.6667, 0.4812], ["N", 0.3333, 1.0, 0.4812], ["N", 0.1667, 0.1667, 0.4812], ["N", 0.3333, 0.5, 0.4812], ["N", 0.5, 0.8333, 0.4812], ["N", 0.5, 0.3333, 0.4812], ["N", 0.6667, 0.6667, 0.4812], ["N", 0.8333, 1.0, 0.4812], ["N", 0.6667, 0.1667, 0.4812], ["N", 0.8333, 0.5, 0.4812], ["N", 0.0, 0.8333, 0.4812], ["N", 1.0, 0.3333, 0.4812], ["Ga", 0.1667, 0.6667, 0.4388], ["Ga", 0.3333, 1.0, 0.4388], ["Ga", 0.1667, 0.1667, 0.4388], ["Ga", 0.3333, 0.5, 0.4388], ["Ga", 0.5, 0.8333, 0.4388], ["Ga", 0.5, 0.3333, 0.4388], ["Ga", 0.6667, 0.6667, 0.4388], ["Ga", 0.8333, 1.0, 0.4388], ["Ga", 0.6667, 0.1667, 0.4388], ["Ga", 0.8333, 0.5, 0.4388], ["Ga", 0.0, 0.8333, 0.4388], ["Ga", 1.0, 0.3333, 0.4388], ["N", 0.0, 0.5, 0.425], ["N", 0.1667, 0.8333, 0.425], ["N", 0.0, 0.0, 0.425], ["N", 0.1667, 0.3333, 0.425], ["N", 0.3333, 0.6667, 0.425], ["N", 0.3333, 0.1667, 0.425], ["N", 0.5, 0.5, 0.425], ["N", 0.6667, 0.8333, 0.425], ["N", 0.5, 0.0, 0.425], ["N", 0.6667, 0.3333, 0.425], ["N", 0.8333, 0.6667, 0.425], ["N", 0.8333, 0.1667, 0.425], ["Ga", 0.0, 0.5, 0.3826], ["Ga", 0.1667, 0.8333, 0.3826], ["Ga", 0.0, 0.0, 0.3826], ["Ga", 0.1667, 0.3333, 0.3826], ["Ga", 0.3333, 0.6667, 0.3826], ["Ga", 0.3333, 0.1667, 0.3826], ["Ga", 0.5, 0.5, 0.3826], ["Ga", 0.6667, 0.8333, 0.3826], ["Ga", 0.5, 0.0, 0.3826], ["Ga", 0.6667, 0.3333, 0.3826], ["Ga", 0.8333, 0.6667, 0.3826], ["Ga", 0.8333, 0.1667, 0.3826], ["N", 0.1667, 0.6667, 0.3687], ["N", 0.3333, 1.0, 0.3687], ["N", 0.1667, 0.1667, 0.3687], ["N", 0.3333, 0.5, 0.3687], ["N", 0.5, 0.8333, 0.3687], ["N", 0.5, 0.3333, 0.3687], ["N", 0.6667, 0.6667, 0.3687], ["N", 0.8333, 1.0, 0.3687], ["N", 0.6667, 0.1667, 0.3687], ["N", 0.8333, 0.5, 0.3687], ["N", 0.0, 0.8333, 0.3687], ["N", 1.0, 0.3333, 0.3687], ["H", 0.3333, 1.0, 0.3467], ["H", 0.1667, 0.1667, 0.3467], ["H", 0.3333, 0.5, 0.3467], ["H", 0.5, 0.8333, 0.3467], ["H", 0.6667, 0.6667, 0.3467], ["H", 0.6667, 0.1667, 0.3467], ["H", 0.8333, 0.5, 0.3467], ["H", 0.0, 0.8333, 0.3467], ["H", 1.0, 0.3333, 0.3467], ["Ga", 0.0009, 0.4999, 0.9982], ["Ga", 0.1721, 0.8385, 0.0028], ["Ga", 0.9972, 0.9932, 0.0001], ["Ga", 0.1687, 0.3263, 0.9984], ["Ga", 0.3367, 0.6685, 0.9992], ["Ga", 0.3397, 0.1676, 0.0019], ["Ga", 0.5081, 0.5013, 0.9974], ["Ga", 0.666, 0.8398, 0.9984], ["Ga", 0.5008, 0.9988, 0.0006], ["Ga", 0.6725, 0.3364, 0.0023], ["Ga", 0.8417, 0.668, 0.0039], ["Ga", 0.8372, 0.1703, 0.0008], ["N", 0.168, 0.666, 0.0128], ["N", 0.3389, 0.0018, 0.016], ["N", 0.167, 0.1604, 0.0137], ["N", 0.3377, 0.4992, 0.0117], ["N", 0.5011, 0.8329, 0.0145], ["N", 0.5051, 0.3376, 0.0142], ["N", 0.6716, 0.6725, 0.0122], ["N", 0.8345, 0.0014, 0.0133], ["N", 0.6672, 0.1657, 0.0143], ["N", 0.8394, 0.5007, 0.016], ["N", 0.0047, 0.8352, 0.0163], ["N", 0.0075, 0.3372, 0.0133], ["Ga", 0.1664, 0.6656, 0.0557], ["Ga", 0.3345, 0.0005, 0.0572], ["Ga", 0.1663, 0.1657, 0.0559], ["Ga", 0.334, 0.4996, 0.0549], ["Ga", 0.5001, 0.8333, 0.0562], ["Ga", 0.5007, 0.3346, 0.0563], ["Ga", 0.6663, 0.6676, 0.0554], ["Ga", 0.8332, 0.9998, 0.0558], ["Ga", 0.6662, 0.166, 0.0563], ["Ga", 0.8348, 0.4999, 0.0572], ["Ga", 0.001, 0.8344, 0.0574], ["Ga", 0.0017, 0.3347, 0.0556], ["N", 0.0, 0.5, 0.0701], ["N", 0.1667, 0.8333, 0.0701], ["N", 0.0, 0.0, 0.0701], ["N", 0.1667, 0.3333, 0.0701], ["N", 0.3333, 0.6667, 0.0701], ["N", 0.3333, 0.1667, 0.0701], ["N", 0.5, 0.5, 0.0701], ["N", 0.6667, 0.8333, 0.0701], ["N", 0.5, 0.0, 0.0701], ["N", 0.6667, 0.3333, 0.0701], ["N", 0.8333, 0.6667, 0.0701], ["N", 0.8333, 0.1667, 0.0701], ["Ga", 0.0, 0.5, 0.1125], ["Ga", 0.1667, 0.8333, 0.1125], ["Ga", 0.0, 0.0, 0.1125], ["Ga", 0.1667, 0.3333, 0.1125], ["Ga", 0.3333, 0.6667, 0.1125], ["Ga", 0.3333, 0.1667, 0.1125], ["Ga", 0.5, 0.5, 0.1125], ["Ga", 0.6667, 0.8333, 0.1125], ["Ga", 0.5, 0.0, 0.1125], ["Ga", 0.6667, 0.3333, 0.1125], ["Ga", 0.8333, 0.6667, 0.1125], ["Ga", 0.8333, 0.1667, 0.1125], ["N", 0.1667, 0.6667, 0.1263], ["N", 0.3333, 1.0, 0.1263], ["N", 0.1667, 0.1667, 0.1263], ["N", 0.3333, 0.5, 0.1263], ["N", 0.5, 0.8333, 0.1263], ["N", 0.5, 0.3333, 0.1263], ["N", 0.6667, 0.6667, 0.1263], ["N", 0.8333, 1.0, 0.1263], ["N", 0.6667, 0.1667, 0.1263], ["N", 0.8333, 0.5, 0.1263], ["N", 0.0, 0.8333, 0.1263], ["N", 1.0, 0.3333, 0.1263], ["Ga", 0.1667, 0.6667, 0.1687], ["Ga", 0.3333, 1.0, 0.1687], ["Ga", 0.1667, 0.1667, 0.1687], ["Ga", 0.3333, 0.5, 0.1687], ["Ga", 0.5, 0.8333, 0.1687], ["Ga", 0.5, 0.3333, 0.1687], ["Ga", 0.6667, 0.6667, 0.1687], ["Ga", 0.8333, 1.0, 0.1687], ["Ga", 0.6667, 0.1667, 0.1687], ["Ga", 0.8333, 0.5, 0.1687], ["Ga", 0.0, 0.8333, 0.1687], ["Ga", 1.0, 0.3333, 0.1687], ["N", 0.0, 0.5, 0.1826], ["N", 0.1667, 0.8333, 0.1826], ["N", 0.0, 0.0, 0.1826], ["N", 0.1667, 0.3333, 0.1826], ["N", 0.3333, 0.6667, 0.1826], ["N", 0.3333, 0.1667, 0.1826], ["N", 0.5, 0.5, 0.1826], ["N", 0.6667, 0.8333, 0.1826], ["N", 0.5, 0.0, 0.1826], ["N", 0.6667, 0.3333, 0.1826], ["N", 0.8333, 0.6667, 0.1826], ["N", 0.8333, 0.1667, 0.1826], ["Ga", 0.0, 0.5, 0.225], ["Ga", 0.1667, 0.8333, 0.225], ["Ga", 0.0, 0.0, 0.225], ["Ga", 0.1667, 0.3333, 0.225], ["Ga", 0.3333, 0.6667, 0.225], ["Ga", 0.3333, 0.1667, 0.225], ["Ga", 0.5, 0.5, 0.225], ["Ga", 0.6667, 0.8333, 0.225], ["Ga", 0.5, 0.0, 0.225], ["Ga", 0.6667, 0.3333, 0.225], ["Ga", 0.8333, 0.6667, 0.225], ["Ga", 0.8333, 0.1667, 0.225], ["N", 0.1667, 0.6667, 0.2388], ["N", 0.3333, 1.0, 0.2388], ["N", 0.1667, 0.1667, 0.2388], ["N", 0.3333, 0.5, 0.2388], ["N", 0.5, 0.8333, 0.2388], ["N", 0.5, 0.3333, 0.2388], ["N", 0.6667, 0.6667, 0.2388], ["N", 0.8333, 1.0, 0.2388], ["N", 0.6667, 0.1667, 0.2388], ["N", 0.8333, 0.5, 0.2388], ["N", 0.0, 0.8333, 0.2388], ["N", 1.0, 0.3333, 0.2388], ["H", 0.3333, 1.0, 0.2609], ["H", 0.1667, 0.1667, 0.2609], ["H", 0.3333, 0.5, 0.2609], ["H", 0.5, 0.8333, 0.2609], ["H", 0.6667, 0.6667, 0.2609], ["H", 0.6667, 0.1667, 0.2609], ["H", 0.8333, 0.5, 0.2609], ["H", 0.0, 0.8333, 0.2609], ["H", 1.0, 0.3333, 0.2609], ["O", 0.8157, 0.6538, 0.6432], ["O", 0.6081, 0.8341, 0.806], ["O", 0.4587, 0.9118, 0.8309], ["O", 0.788, 0.5249, 0.9169], ["O", 0.2522, 0.0116, 0.7903], ["La", 0.7363, 0.2723, 0.8378], ["La", 0.2756, 0.255, 0.7763], ["Be", 0.8446, 0.5255, 0.9506], ["O", 0.4168, 0.8529, 0.7755], ["O", 0.6961, 0.6511, 0.7632], ["O", 0.5954, 0.8162, 0.8613], ["O", 0.7867, 0.2905, 0.9169], ["Be", 0.7913, 0.098, 0.7009], ["La", 0.1276, 0.5116, 0.8573], ["O", 0.2332, 0.4515, 0.785], ["O", 0.0237, 0.8111, 0.9179], ["O", 0.2095, 0.3554, 0.8431], ["Be", 0.2228, 0.6564, 0.7005], ["O", 0.9371, 0.1152, 0.7011], ["O", 0.1413, 0.7989, 0.6502], ["O", 0.8259, 0.5595, 0.6916], ["O", 0.6535, 0.9581, 0.6931], ["La", 0.6219, 0.4856, 0.7226], ["O", 0.3514, 0.6877, 0.9592], ["La", 0.8726, 0.8255, 0.6763], ["O", 0.3568, 0.3079, 0.905], ["O", 0.9327, 0.2187, 0.7563], ["O", 0.4676, 0.9683, 0.9609], ["La", 0.0723, 0.4823, 0.7612], ["O", 0.0168, 0.5289, 0.8125], ["Be", 0.5032, 0.3576, 0.6567], ["Be", 0.4972, 0.78, 0.8325], ["Be", 0.7627, 0.7819, 0.7433], ["O", 0.0111, 0.1433, 0.9013], ["Be", 0.9166, 0.5465, 0.7152], ["O", 0.5344, 0.5048, 0.9573], ["O", 0.4747, 0.3253, 0.69], ["Be", 0.6521, 0.854, 0.7153], ["La", 0.3295, 0.4825, 0.9308], ["O", 0.3304, 0.618, 0.7177], ["La", 0.0589, 0.1236, 0.8542], ["O", 0.5471, 0.2502, 0.8665], ["Be", 0.6659, 0.9783, 0.6568], ["La", 0.7036, 0.2329, 0.7566], ["Be", 0.3032, 0.4688, 0.8169], ["O", 0.4861, 0.4885, 0.6464], ["Be", 0.187, 0.8625, 0.6819], ["O", 0.2264, 0.6126, 0.6635], ["O", 0.6703, 0.0947, 0.796], ["La", 0.4803, 0.6592, 0.7731], ["Be", 0.0259, 0.1946, 0.73], ["O", 0.3572, 0.6313, 0.8281], ["La", 0.206, 0.1862, 0.6804], ["O", 0.1193, 0.116, 0.7377], ["Be", 0.8293, 0.4257, 0.9005], ["La", 0.4861, 0.4278, 0.8567], ["O", 0.4738, 0.8347, 0.9121], ["Be", 0.8109, 0.5227, 0.658], ["O", 0.6419, 0.8527, 0.9579], ["O", 0.8403, 0.4835, 0.7447], ["O", 0.6926, 0.8776, 0.7468], ["O", 0.9102, 0.842, 0.7318], ["Be", 0.3484, 0.0054, 0.9519], ["La", 0.5427, 0.2942, 0.9265], ["O", 0.0288, 0.007, 0.6473], ["O", 0.1782, 0.8731, 0.9633], ["La", 0.1954, 0.7282, 0.9233], ["Be", 0.1115, 0.9713, 0.8044], ["O", 0.8842, 0.6731, 0.9646], ["Be", 0.1131, 0.646, 0.6543], ["O", 0.6422, 0.7127, 0.7048], ["O", 0.3694, 0.1546, 0.9629], ["O", 0.0706, 0.0862, 0.8036], ["O", 0.7708, 0.2273, 0.7047], ["La", 0.2979, 0.9211, 0.7453], ["Be", 0.5391, 0.9375, 0.7996], ["O", 0.188, 0.5369, 0.9043], ["O", 0.3789, 0.1939, 0.6457], ["La", 0.1628, 0.1046, 0.9305], ["O", 0.7082, 0.3761, 0.7984], ["Be", 0.5174, 0.756, 0.8914], ["O", 0.1302, 0.9464, 0.6989], ["O", 0.0283, 0.8393, 0.8238], ["O", 0.4036, 0.442, 0.7405], ["O", 0.4958, 0.1425, 0.7317], ["O", 0.1066, 0.7159, 0.7678], ["La", 0.7935, 0.0755, 0.9193], ["Be", 0.0168, 0.824, 0.9521], ["La", 0.9955, 0.3503, 0.6774], ["O", 0.5169, 0.9693, 0.6474], ["O", 0.7164, 0.3686, 0.9635], ["O", 0.0592, 0.5578, 0.7094], ["O", 0.6641, 0.3704, 0.6478], ["Be", 0.2945, 0.4656, 0.7246], ["O", 0.6711, 0.8406, 0.6459], ["Be", 0.6786, 0.7309, 0.8706], ["O", 0.1549, 0.3197, 0.6487], ["La", 0.2237, 0.7857, 0.8129], ["La", 0.439, 0.9932, 0.8762], ["O", 0.8933, 0.4672, 0.8704], ["La", 0.7314, 0.7148, 0.9339], ["La", 0.5531, 0.1482, 0.6819], ["O", 0.6788, 0.0763, 0.875], ["O", 0.1886, 0.7586, 0.8691], ["O", 0.7049, 0.6259, 0.8521], ["Be", 0.0501, 0.9671, 0.7259], ["O", 0.4296, 0.4369, 0.8096], ["O", 0.3383, 0.0196, 0.9177], ["La", 0.8356, 0.0166, 0.7874], ["O", 0.1478, 0.3484, 0.7169], ["O", 0.9648, 0.5177, 0.6459], ["Be", 0.4882, 0.8379, 0.9483], ["O", 0.9714, 0.9424, 0.9608], ["La", 0.9347, 0.7149, 0.8717], ["Be", 0.7067, 0.9798, 0.8558], ["La", 0.8614, 0.611, 0.7898], ["O", 0.8452, 0.0637, 0.8389], ["O", 0.8386, 0.1953, 0.9621], ["O", 0.2778, 0.8215, 0.6993], ["O", 0.5354, 0.6274, 0.8963], ["O", 0.7941, 0.136, 0.6488], ["O", 0.1823, 0.2948, 0.9599], ["Be", 0.8362, 0.3264, 0.9501], ["O", 0.9707, 0.4907, 0.9573], ["La", 0.4588, 0.6638, 0.6703], ["O", 0.8058, 0.8338, 0.8901]]}, "definitions": "The barrier for holes is the channel's valence edge less the insulator's, and that for electrons is the insulator's conduction edge less the channel's. By our own rule, the glass's valence edge passes over one filled level for every 20 anions, which in oxides usually puts it 0.2 to 0.7 eV under the highest, and with nitrogen can put it further. Its conduction edge passes over up to as many empty levels that are spread over fewer than ten atoms.", "run_times": ["r²SCAN and HSE06 on the channel's crystal (4 atoms): 11 s on 16 vCPUs (Intel Xeon).", "melt, quench and vibrations of the glass with PET-MAD, 6 runs (108 atoms): 2,300 to 4,019 s each on 4 vCPUs (AMD EPYC).", "r²SCAN relaxation of the glass in the DFT code, 6 runs (108 atoms): 173 to 615 s each on 16 vCPUs (AMD EPYC, Intel Xeon).", "levels of the glass in the DFT code, once with HSE06 and twice with dielectric-dependent PBE0, 6 runs (108 atoms): 226 to 389 s each on 16 vCPUs (AMD EPYC, Intel Xeon).", "melt and quench of the insulator on the channel with PET-MAD, 10 runs (294 atoms): 801 to 4,355 s each on 16 vCPUs (AMD EPYC, Intel Xeon).", "r²SCAN relaxation of the stack in the DFT code, 10 runs (384 atoms): 479 to 1,226 s each on 16 vCPUs (AMD EPYC, Intel Xeon)."]}